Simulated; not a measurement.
{"series": "Ru through sheets with no defect", "what_changes": "the sheet", "about": "These values are gathered from the members' own records, and the series may have further members that aren't given here. A pair of members is compared in the methods that have both. The methods disagree on it if two put it in opposite orders, each by more than any stated margin, and it's otherwise too close to tell if one is within that margin. Signs are counted likewise. A percentage is null where the mean size is within the margin. Agreement between methods doesn't show that they're right.", "quantities": [{"quantity": "the barrier for one neutral atom to pass through, from where it lands on the upper face (0 where it falls into the opening; a low one can hide a deep trap, as it leaves out the energy to get away), in eV", "methods_and_checks": ["Plane-wave PAW DFT in our DFT code, on a neutral, free-standing sheet. r²SCAN+rVV10 (in TaS₂ and NbS₂, rev-vdW-DF2) relaxed the minima and paths, which the learned potential PET-MAD-S 1.6 proposed, and the other functionals are single points at its structures. The barriers are unchecked, as we found no measured one for a metal's passage through a known opening. Against related measurements, mostly on supported sheets or bulk crystals, r²SCAN+rVV10 missed two of our marks. Taking a top under the free atom's energy plus 0.3 eV as passable, it gave 4 of 5 reported outcomes (3 of them inferred with DFT's help), but not the only one that was blocked, Au at bilayer silica. For K on graphene it gave a binding 46% (0.46 eV) stronger, and a height just over 7% lower, than those on graphite, against marks of 25% and 7%. It met our marks on 6 bond lengths in graphene's holes (1.2% off on average; 4 are EXAFS fits of N-doped carbon powders) and on adatoms' sites and magnetism (5 of 6 right, but not Co's site). The search can miss a lower path or minimum. A second one, with other random starts and twice the effort, moved 5 of 58 random cases' barriers by over 0.1 eV: one down by 0.4 eV (53%), and four up by 8 to 14%. Another learned potential led DFT to a barrier over 0.1 eV lower in 2 of 27 (by 4 to 5%), and to such a deeper minimum in 1 of 28 (by 7% of its binding). Cells about twice as large moved 10 barriers by 0.05 eV on average (1.5% of their mean, but 45% of the smallest), and their binding energies by up to 7%, though the cases that depend most on the k-mesh weren't among them. In 4 cases VASP, on the same structures, differed by up to 0.02 eV in the barrier (at most 8%) and up to 0.13 eV in the binding energy (29% of that one)."], "members": [{"member": "graphene", "r²SCAN+rVV10": 7.67, "HSE06+rVV10": 8.49, "rev-vdW-DF2": 7.3, "RPBE": 7.24}, {"member": "hexagonal bilayer SiO₂", "r²SCAN+rVV10": 0.3, "HSE06+rVV10": 0.29, "rev-vdW-DF2": 0.32, "RPBE": 0.41}, {"member": "monolayer 1H-MoSe₂", "r²SCAN+rVV10": 1.24, "HSE06+rVV10": 1.09, "rev-vdW-DF2": 1.0, "RPBE": 1.45}, {"member": "monolayer 1H-MoS₂", "note": "In r²SCAN+rVV10 the cell's moment is 2 μB at the upper landing and 0 at the top, so the barrier assumes that the spin changes freely on the way.", "r²SCAN+rVV10": 3.33, "HSE06+rVV10": 2.98, "rev-vdW-DF2": 3.08, "RPBE": 3.54}, {"member": "monolayer 1H-MoTe₂", "note": "A trap lies on the path, out of which the atom has to climb about 2.1 eV in r²SCAN+rVV10, more than the barrier from above.", "r²SCAN+rVV10": 0.66, "HSE06+rVV10": 0.83, "rev-vdW-DF2": 0.51, "RPBE": 0.65}, {"member": "monolayer 1H-NbS₂", "note": "A trap lies on the path, out of which the atom has to climb about 2.8 eV in rev-vdW-DF2, more than the barrier from above.", "rev-vdW-DF2": 1.83, "r²SCAN+rVV10": 2.17, "RPBE": 1.91}, {"member": "monolayer 1H-TaS₂", "note": "A trap lies on the path, out of which the atom has to climb about 2.9 eV in rev-vdW-DF2, more than the barrier from above.", "rev-vdW-DF2": 2.12, "r²SCAN+rVV10": 2.41, "RPBE": 2.24}, {"member": "monolayer 1H-WSe₂", "note": "In r²SCAN+rVV10 the cell's moment is 2 μB at the upper landing and 0 at the top, so the barrier assumes that the spin changes freely on the way.", "r²SCAN+rVV10": 1.59, "HSE06+rVV10": 1.77, "rev-vdW-DF2": 1.25, "RPBE": 1.63}, {"member": "monolayer 1H-WS₂", "note": "In r²SCAN+rVV10 the cell's moment is 2 μB at the upper landing and 0 at the top, so the barrier assumes that the spin changes freely on the way.", "r²SCAN+rVV10": 4.1, "HSE06+rVV10": 4.0, "rev-vdW-DF2": 3.89, "RPBE": 4.42}, {"member": "monolayer 1T-HfSe₂", "note": "In r²SCAN+rVV10 the cell's moment is 2 μB at the upper landing and 0 at the top, so the barrier assumes that the spin changes freely on the way. The finer k-mesh moved r²SCAN+rVV10's binding energy from 4.58 to 4.33 eV, so it probably depends on the cell's size too.", "r²SCAN+rVV10": 1.73, "HSE06+rVV10": 1.94, "rev-vdW-DF2": 1.31, "RPBE": 1.51}, {"member": "monolayer 1T-HfS₂", "note": "In r²SCAN+rVV10 the cell's moment is 2 μB at the upper landing and 0 at the top, so the barrier assumes that the spin changes freely on the way.", "r²SCAN+rVV10": 2.62, "HSE06+rVV10": 2.81, "rev-vdW-DF2": 2.14, "RPBE": 2.28}, {"member": "monolayer 1T-PtSe₂", "note": "A trap lies on the path, out of which the atom has to climb about 1.4 eV in r²SCAN+rVV10, more than the barrier from above. The finer k-mesh moved r²SCAN+rVV10's binding energy from 4.10 to 3.77 eV, so it probably depends on the cell's size too. The finer k-mesh moved r²SCAN+rVV10's barrier from 0.37 to 0.51 eV, so it probably depends on the cell's size too.", "r²SCAN+rVV10": 0.51, "HSE06+rVV10": 0.63, "rev-vdW-DF2": 0.4, "RPBE": 0.42}, {"member": "monolayer 1T-PtS₂", "note": "A trap lies on the path, out of which the atom has to climb about 1.8 eV in r²SCAN+rVV10, more than the barrier from above. In r²SCAN+rVV10 the cell's moment is 2 μB at the upper landing and 0 at the top, so the barrier assumes that the spin changes freely on the way. The finer k-mesh moved r²SCAN+rVV10's binding energy from 4.15 to 3.88 eV, so it probably depends on the cell's size too. The finer k-mesh moved r²SCAN+rVV10's barrier from 1.04 to 1.45 eV, so it probably depends on the cell's size too.", "r²SCAN+rVV10": 1.45, "HSE06+rVV10": 1.65, "rev-vdW-DF2": 1.01, "RPBE": 1.26}, {"member": "monolayer 1T-SnS₂", "note": "In r²SCAN+rVV10 the cell's moment is 0 μB at the upper landing and 2 at the top, so the barrier assumes that the spin changes freely on the way. The finer k-mesh moved r²SCAN+rVV10's binding energy from 4.97 to 4.72 eV, so it probably depends on the cell's size too.", "r²SCAN+rVV10": 1.82, "HSE06+rVV10": 1.79, "rev-vdW-DF2": 2.04, "RPBE": 1.94}, {"member": "monolayer 1T-TiS₂", "note": "In r²SCAN+rVV10 the cell's moment is 2 μB at the upper landing and 0 at the top, so the barrier assumes that the spin changes freely on the way.", "r²SCAN+rVV10": 1.63, "HSE06+rVV10": 1.64, "rev-vdW-DF2": 1.26, "RPBE": 1.33}, {"member": "monolayer GaS", "note": "A trap lies on the path, out of which the atom has to climb about 2.3 eV in r²SCAN+rVV10, more than the barrier from above. The highest hop stays outside the sheet, on one face, so the crossing itself is easier than the barrier.", "r²SCAN+rVV10": 0.04, "HSE06+rVV10": 0.03, "rev-vdW-DF2": 0.12, "RPBE": 0.1}, {"member": "monolayer GaSe", "note": "A trap lies on the path, out of which the atom has to climb about 2.7 eV in r²SCAN+rVV10, more than the barrier from above.", "r²SCAN+rVV10": 0.11, "HSE06+rVV10": 0.09, "rev-vdW-DF2": 0.19, "RPBE": 0.2}, {"member": "monolayer InSe", "note": "From above the atom can stop at a height of 4.1 Å, but a way that never rises more than 0.1 eV above that leads on to a minimum that is 1.70 eV lower, in r²SCAN+rVV10 on the coarser k-mesh, if the spin changes freely. So that minimum is taken as the landing. A trap lies on the path, out of which the atom has to climb about 1.4 eV in r²SCAN+rVV10, more than the barrier from above.", "r²SCAN+rVV10": 0.83, "HSE06+rVV10": 0.75, "rev-vdW-DF2": 0.77, "RPBE": 0.94}, {"member": "monolayer h-BN", "note": "The top is a crossing of two electronic states, and not a smooth saddle. Other functionals would put that crossing elsewhere, so their single points there are probably too low.", "r²SCAN+rVV10": 5.51, "HSE06+rVV10": 6.03, "rev-vdW-DF2": 4.95, "RPBE": 4.82}], "agreement": {"margin": 0.1, "all methods": {"on_each_member's_sign": {"agree": 17, "disagree": 0, "too_close_to_tell": 2}, "on_each_pair's_order": {"agree": 155, "disagree": 5, "too_close_to_tell": 11}}, "rev-vdW-DF2 against r²SCAN+rVV10": {"on_each_member's_sign": {"agree": 18, "disagree": 0, "too_close_to_tell": 1}, "on_each_pair's_order": {"agree": 160, "disagree": 1, "too_close_to_tell": 10}, "mean_difference": -0.223, "mean_absolute_difference_as_percent_of_the_mean_size": 12.7, "mean_absolute_difference_in_changes_between_members_as_percent_of_their_mean_size": 12.1}, "RPBE against r²SCAN+rVV10": {"on_each_member's_sign": {"agree": 18, "disagree": 0, "too_close_to_tell": 1}, "on_each_pair's_order": {"agree": 159, "disagree": 3, "too_close_to_tell": 9}, "mean_difference": -0.0753, "mean_absolute_difference_as_percent_of_the_mean_size": 10.0, "mean_absolute_difference_in_changes_between_members_as_percent_of_their_mean_size": 14.4}, "HSE06+rVV10 against r²SCAN+rVV10": {"on_each_member's_sign": {"agree": 15, "disagree": 0, "too_close_to_tell": 2}, "on_each_pair's_order": {"agree": 129, "disagree": 0, "too_close_to_tell": 7}, "mean_difference": 0.0982, "mean_absolute_difference_as_percent_of_the_mean_size": 9.0, "mean_absolute_difference_in_changes_between_members_as_percent_of_their_mean_size": 13.1}}}, {"quantity": "the atom's binding energy in the deepest minimum that was found at the opening with the sheet's atoms in their places, from the free atom (positive where it binds), in eV", "methods_and_checks": ["Plane-wave PAW DFT in our DFT code, on a neutral, free-standing sheet. r²SCAN+rVV10 (in TaS₂ and NbS₂, rev-vdW-DF2) relaxed the minima and paths, which the learned potential PET-MAD-S 1.6 proposed, and the other functionals are single points at its structures. The barriers are unchecked, as we found no measured one for a metal's passage through a known opening. Against related measurements, mostly on supported sheets or bulk crystals, r²SCAN+rVV10 missed two of our marks. Taking a top under the free atom's energy plus 0.3 eV as passable, it gave 4 of 5 reported outcomes (3 of them inferred with DFT's help), but not the only one that was blocked, Au at bilayer silica. For K on graphene it gave a binding 46% (0.46 eV) stronger, and a height just over 7% lower, than those on graphite, against marks of 25% and 7%. It met our marks on 6 bond lengths in graphene's holes (1.2% off on average; 4 are EXAFS fits of N-doped carbon powders) and on adatoms' sites and magnetism (5 of 6 right, but not Co's site). The search can miss a lower path or minimum. A second one, with other random starts and twice the effort, moved 5 of 58 random cases' barriers by over 0.1 eV: one down by 0.4 eV (53%), and four up by 8 to 14%. Another learned potential led DFT to a barrier over 0.1 eV lower in 2 of 27 (by 4 to 5%), and to such a deeper minimum in 1 of 28 (by 7% of its binding). Cells about twice as large moved 10 barriers by 0.05 eV on average (1.5% of their mean, but 45% of the smallest), and their binding energies by up to 7%, though the cases that depend most on the k-mesh weren't among them. In 4 cases VASP, on the same structures, differed by up to 0.02 eV in the barrier (at most 8%) and up to 0.13 eV in the binding energy (29% of that one)."], "members": [{"member": "graphene", "r²SCAN+rVV10": 1.44, "HSE06+rVV10": 1.36, "rev-vdW-DF2": 1.83, "RPBE": 0.92}, {"member": "hexagonal bilayer SiO₂", "r²SCAN+rVV10": 0.34, "HSE06+rVV10": 0.05, "rev-vdW-DF2": 0.62, "RPBE": -0.24}, {"member": "monolayer 1H-MoSe₂", "note": "In r²SCAN+rVV10 a minimum with an atom of the sheet out of its place lies 0.08 eV deeper.", "r²SCAN+rVV10": 2.47, "HSE06+rVV10": 2.18, "rev-vdW-DF2": 2.8, "RPBE": 1.91}, {"member": "monolayer 1H-MoS₂", "r²SCAN+rVV10": 2.85, "HSE06+rVV10": 2.49, "rev-vdW-DF2": 3.2, "RPBE": 2.26}, {"member": "monolayer 1H-MoTe₂", "note": "In its deepest minimum the guest has opened a bond of the sheet, and pushed one Mo 1.6 Å from its site. That minimum still counts, as each atom keeps at least half of its bonds.", "r²SCAN+rVV10": 4.38, "HSE06+rVV10": 4.54, "rev-vdW-DF2": 4.81, "RPBE": 3.5}, {"member": "monolayer 1H-NbS₂", "rev-vdW-DF2": 6.45, "r²SCAN+rVV10": 5.51, "RPBE": 5.3}, {"member": "monolayer 1H-TaS₂", "rev-vdW-DF2": 6.06, "r²SCAN+rVV10": 5.17, "RPBE": 4.89}, {"member": "monolayer 1H-WSe₂", "r²SCAN+rVV10": 2.18, "HSE06+rVV10": 1.95, "rev-vdW-DF2": 2.51, "RPBE": 1.6}, {"member": "monolayer 1H-WS₂", "r²SCAN+rVV10": 2.53, "HSE06+rVV10": 2.23, "rev-vdW-DF2": 2.87, "RPBE": 1.93}, {"member": "monolayer 1T-HfSe₂", "note": "The finer k-mesh moved r²SCAN+rVV10's binding energy from 4.58 to 4.33 eV, so it probably depends on the cell's size too.", "r²SCAN+rVV10": 4.33, "HSE06+rVV10": 4.09, "rev-vdW-DF2": 4.87, "RPBE": 3.87}, {"member": "monolayer 1T-HfS₂", "r²SCAN+rVV10": 4.53, "HSE06+rVV10": 4.27, "rev-vdW-DF2": 4.96, "RPBE": 3.97}, {"member": "monolayer 1T-PtSe₂", "note": "In its deepest minimum the guest has taken the site of one Pt, which it has pushed 1.9 Å away. That minimum still counts, as that atom keeps at least half of its bonds. The finer k-mesh moved r²SCAN+rVV10's binding energy from 4.10 to 3.77 eV, so it probably depends on the cell's size too. The finer k-mesh moved r²SCAN+rVV10's barrier from 0.37 to 0.51 eV, so it probably depends on the cell's size too.", "r²SCAN+rVV10": 3.77, "HSE06+rVV10": 3.03, "rev-vdW-DF2": 4.54, "RPBE": 3.57}, {"member": "monolayer 1T-PtS₂", "note": "In its deepest minimum the guest has taken the site of one Pt, which it has pushed 1.9 Å away. That minimum still counts, as that atom keeps at least half of its bonds. The finer k-mesh moved r²SCAN+rVV10's binding energy from 4.15 to 3.88 eV, so it probably depends on the cell's size too. The finer k-mesh moved r²SCAN+rVV10's barrier from 1.04 to 1.45 eV, so it probably depends on the cell's size too.", "r²SCAN+rVV10": 3.88, "HSE06+rVV10": 3.03, "rev-vdW-DF2": 4.63, "RPBE": 3.6}, {"member": "monolayer 1T-SnS₂", "note": "The finer k-mesh moved r²SCAN+rVV10's binding energy from 4.97 to 4.72 eV, so it probably depends on the cell's size too.", "r²SCAN+rVV10": 4.72, "HSE06+rVV10": 4.15, "rev-vdW-DF2": 5.58, "RPBE": 4.44}, {"member": "monolayer 1T-TiS₂", "r²SCAN+rVV10": 5.09, "HSE06+rVV10": 4.58, "rev-vdW-DF2": 5.76, "RPBE": 4.65}, {"member": "monolayer GaS", "r²SCAN+rVV10": 4.9, "HSE06+rVV10": 4.75, "rev-vdW-DF2": 5.29, "RPBE": 4.19}, {"member": "monolayer GaSe", "r²SCAN+rVV10": 5.05, "HSE06+rVV10": 4.88, "rev-vdW-DF2": 5.44, "RPBE": 4.36}, {"member": "monolayer InSe", "r²SCAN+rVV10": 4.61, "HSE06+rVV10": 4.42, "rev-vdW-DF2": 5.0, "RPBE": 3.87}, {"member": "monolayer h-BN", "note": "The top is a crossing of two electronic states, and not a smooth saddle. Other functionals would put that crossing elsewhere, so their single points there are probably too low.", "r²SCAN+rVV10": 0.89, "HSE06+rVV10": 0.8, "rev-vdW-DF2": 1.15, "RPBE": 0.34}], "agreement": {"margin": 0.1, "all methods": {"on_each_member's_sign": {"agree": 18, "disagree": 1}, "on_each_pair's_order": {"agree": 151, "disagree": 10, "too_close_to_tell": 10}}, "rev-vdW-DF2 against r²SCAN+rVV10": {"on_each_member's_sign": {"agree": 19, "disagree": 0}, "on_each_pair's_order": {"agree": 162, "disagree": 2, "too_close_to_tell": 7}, "mean_difference": 0.512, "mean_absolute_difference_as_percent_of_the_mean_size": 14.2, "mean_absolute_difference_in_changes_between_members_as_percent_of_their_mean_size": 14.0}, "RPBE against r²SCAN+rVV10": {"on_each_member's_sign": {"agree": 18, "disagree": 1}, "on_each_pair's_order": {"agree": 159, "disagree": 1, "too_close_to_tell": 11}, "mean_difference": -0.511, "mean_absolute_difference_as_percent_of_the_mean_size": 14.1, "mean_absolute_difference_in_changes_between_members_as_percent_of_their_mean_size": 12.2}, "HSE06+rVV10 against r²SCAN+rVV10": {"on_each_member's_sign": {"agree": 16, "disagree": 0, "too_close_to_tell": 1}, "on_each_pair's_order": {"agree": 123, "disagree": 6, "too_close_to_tell": 7}, "mean_difference": -0.304, "mean_absolute_difference_as_percent_of_the_mean_size": 9.5, "mean_absolute_difference_in_changes_between_members_as_percent_of_their_mean_size": 15.7}}}]}